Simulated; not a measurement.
{"material": "amorphous SiO₂/largely crystalline HfO₂ with an oxide layer of 75% Li and 25% Sc", "family": "dipole layers between amorphous silica and largely crystalline hafnia", "design": {"dopant": "Li", "codopant": "Sc", "share": 25}, "added_cations_1e14_per_cm2": {"Li": 5.44, "Sc": 1.81}, "method": "Learned potentials made this structure. NEP89 quenched the two films, and PET-MAD relaxed them, and then, with every mass set to 25 u, melted the middle of the stack at 5000 K, held it at 3200 K for 4.5 ps, cooled it to 1400 K in 9 ps and then to 100 K, and relaxed it. r²SCAN at 500 eV (PAW, Γ point, dipole correction) then relaxed it for up to 12 steps, towards 0.12 eV/Å. Atoms tagged 0 stayed where the potentials put them, and those tagged 2 moved as one body. The undoped stacks' and crystalline oxides' values were calculated beforehand in the DFT code, with the same PAW files. A threshold shift is the vacuum step of a blank, which is the same stack with a layer of HfO₂, less this stack's.", "check_against_measurements": "This method missed its check: for six elements, differences between mean shifts were 0.32 V off, where 0.25 was allowed and predicting no change gives 0.44. That supports a large change's direction, and not its size. The other quantities are unchecked. No measured shift was compared for Li. Measured with Sc alone, in other stacks: −0.05 V for a whole film of its oxide, with fixed charge taken out (Adachi et al., ECS Transactions 11(4), 157, 2007).", "limits": "There is no silicon channel, gate metal or fixed charge, and the layer was put at the interface by hand. The potentials have no explicit long-range electrostatics. PET-MAD's energies favour large dipoles more than r²SCAN's do, so it probably exaggerates differences between layers. The slab's free faces can set its gap. The melt's height is fixed by an assumed volume for each oxide, which the added thickness mostly repeats.", "note": "This is one small glass. Its step scatters from glass to glass by 0.6 to 1.2 V, depending on the layer, so only the mean of many is a prediction. A state's shares are as the DFT code divides it among the atoms, and another division would give other shares.", "zero_of_the_shifts": "The blank only adds HfO₂ to HfO₂, which should shift nothing, yet its vacuum step lies 0.26 ± 0.05 V from that of the stack with no layer, for an unknown cause. So the zero of these shifts is unsure by about that much, and those from the blank were mostly more negative than the measured ones.", "threshold_shift_of_all_cells_V": {"mean": -0.676, "standard_error": 0.066, "cells": 127, "mean_from_the_stack_with_no_layer": -0.414}, "r2SCAN": {"vacuum_step_hafnia_less_silica_eV": -1.491, "slab_gap_eV": 4.098, "highest_filled_state_shares": {"O": 0.93, "Si": 0.04, "Hf": 0.0, "Sc": 0.0, "Li": 0.02}, "lowest_empty_state_shares": {"O": 0.4, "Si": 0.0, "Hf": 0.59, "Sc": 0.01, "Li": 0.0}, "threshold_shift_V": 0.744, "largest_force_left_eV_per_angstrom": 0.075, "dopants": {"Li": {"effective_coordination_number": 3.06, "oxygen_bond_angstrom": 1.947, "share_of_its_oxygens_on_Si": 0.5, "share_of_its_oxygens_on_Hf": 0.67}, "Sc": {"effective_coordination_number": 5.33, "oxygen_bond_angstrom": 2.095, "share_of_its_oxygens_on_Si": 0.36, "share_of_its_oxygens_on_Hf": 0.82}}, "Si_O_Si_bridges": 39, "oxygens_on_one_Si": 18, "O_O_bonds": 0}, "structure_from_the_learned_potentials": {"cell_angstrom": [10.5, 10.5, 28.0], "elements": "O Si Si O Si Si O O O O O O O O Si Si O Si O O Si O Si O O O O O O O O O Si Si Si Si O Si O O O O O O O O O Si Si Si O O Si O Si Si Si O O Si O Si O O O O O O O O Si O O O O Hf O Hf Hf O O Hf O O Hf O O O O O O O O O Hf O O O O Hf Hf O Hf Hf Hf O O Hf O Hf O O Hf Hf Hf O Hf O Hf Hf O Hf O O O O O O O O O O O O Hf O O Hf O O Hf Hf O O Sc Li O O Li Li O Li Li Li O Sc O O", "tags": "00111101010010011110101010000111100000111001111110000100010111100000100121211221211121122222111212121221122221222221121211111112212111122221121211111111111111", "positions_angstrom": [[3.792, 8.636, 7.84], [7.759, 6.128, 6.107], [9.878, 1.296, 9.715], [6.034, 8.939, 16.901], [0.037, 8.768, 9.199], [1.066, 8.438, 12.165], [2.529, 9.743, 5.911], [3.912, 5.216, 9.974], [0.84, 8.974, 7.714], [9.637, 7.38, 9.137], [9.82, 1.981, 8.242], [0.315, 0.647, 6.222], [0.944, 8.537, 10.511], [5.934, 2.507, 5.816], [5.158, 8.145, 8.581], [6.768, 2.503, 17.853], [7.641, 3.983, 12.003], [3.174, 1.226, 9.233], [6.794, 4.858, 14.28], [5.305, 6.587, 8.199], [2.723, 2.485, 14.016], [7.894, 6.068, 7.718], [7.605, 7.906, 13.516], [7.062, 10.428, 5.771], [6.464, 3.063, 9.848], [6.581, 5.103, 5.659], [7.075, 1.338, 7.969], [5.059, 8.904, 5.533], [7.426, 7.683, 5.698], [5.088, 8.521, 10.128], [5.187, 9.684, 12.369], [6.113, 0.496, 10.413], [7.898, 3.508, 10.499], [0.003, 4.905, 6.246], [1.467, 10.311, 6.996], [2.9, 5.617, 6.04], [6.392, 8.9, 7.839], [5.436, 4.038, 6.124], [2.436, 2.828, 12.433], [7.764, 1.178, 17.865], [8.675, 2.063, 10.513], [0.161, 3.307, 6.092], [8.515, 2.015, 5.92], [8.161, 9.393, 13.149], [0.418, 9.704, 12.956], [0.665, 1.597, 10.656], [2.795, 2.651, 9.864], [7.901, 5.102, 13.158], [6.082, 1.621, 9.196], [7.073, 1.446, 6.35], [10.377, 5.223, 7.845], [4.625, 1.343, 8.548], [3.629, 8.592, 6.204], [8.675, 4.781, 9.805], [6.535, 8.962, 6.2], [9.963, 1.967, 6.622], [4.356, 5.309, 8.464], [4.043, 3.325, 14.525], [9.2, 5.596, 5.525], [1.637, 2.885, 11.018], [3.431, 0.103, 10.398], [4.859, 9.976, 10.845], [9.708, 10.176, 9.479], [1.372, 5.433, 5.572], [4.016, 4.548, 5.453], [2.956, 5.472, 7.665], [5.168, 4.098, 7.739], [2.117, 0.875, 8.069], [0.977, 4.31, 10.823], [3.246, 7.139, 5.632], [9.157, 5.873, 8.698], [1.474, 2.987, 14.914], [4.245, 7.37, 22.547], [0.583, 1.023, 18.336], [0.747, 10.185, 22.502], [6.107, 10.228, 18.429], [4.293, 6.003, 13.457], [0.747, 3.565, 21.012], [4.247, 8.816, 21.025], [2.676, 0.759, 16.824], [5.999, 4.98, 20.531], [4.306, 7.787, 17.043], [8.626, 7.604, 14.788], [7.49, 3.61, 18.884], [4.246, 3.564, 21.014], [0.904, 5.854, 18.519], [9.588, 6.513, 16.738], [5.999, 10.23, 20.541], [0.746, 4.93, 22.487], [7.744, 10.184, 22.502], [7.749, 4.931, 22.487], [2.497, 4.979, 20.531], [9.43, 5.019, 13.678], [0.328, 0.525, 15.5], [2.191, 10.162, 18.465], [7.744, 2.126, 22.543], [7.76, 6.288, 18.489], [7.744, 7.371, 22.546], [7.754, 9.034, 18.874], [5.996, 6.226, 22.117], [4.358, 8.024, 13.347], [4.244, 2.124, 22.545], [0.747, 8.818, 21.028], [0.836, 2.312, 16.69], [5.975, 5.228, 18.37], [2.497, 2.45, 20.73], [9.497, 7.704, 20.736], [7.746, 8.818, 21.026], [9.495, 10.23, 20.546], [2.778, 5.169, 18.29], [5.996, 7.703, 20.734], [2.496, 10.231, 20.543], [9.496, 6.225, 22.117], [9.495, 0.983, 22.126], [2.496, 6.226, 22.117], [2.651, 8.393, 12.44], [9.746, 9.573, 14.638], [0.746, 2.127, 22.542], [9.552, 5.194, 18.251], [5.996, 0.979, 22.124], [5.407, 1.591, 18.108], [2.206, 9.968, 15.299], [3.77, 8.62, 15.108], [4.251, 9.349, 18.799], [9.881, 3.562, 17.241], [6.173, 3.693, 16.855], [8.962, 9.362, 16.625], [9.495, 2.451, 20.732], [4.25, 10.182, 22.499], [0.578, 9.01, 18.92], [4.247, 4.93, 22.488], [0.397, 7.06, 12.753], [2.182, 3.406, 17.654], [6.004, 6.411, 16.58], [4.98, 4.99, 15.045], [9.497, 4.979, 20.53], [5.994, 2.451, 20.731], [7.745, 3.566, 21.013], [2.497, 7.705, 20.735], [4.366, 3.956, 18.916], [7.8, 7.699, 16.948], [2.496, 0.981, 22.125], [3.478, 5.838, 16.42], [0.746, 7.371, 22.546], [9.441, 10.336, 18.386], [0.05, 5.359, 12.01], [0.723, 8.343, 15.184], [4.378, 6.572, 18.695], [2.018, 5.078, 9.479], [3.851, 2.456, 17.512], [2.928, 0.876, 14.121], [7.037, 10.481, 12.152], [0.714, 7.669, 17.49], [3.928, 5.016, 11.78], [7.73, 6.635, 12.495], [10.359, 6.489, 14.678], [2.409, 8.65, 17.154], [6.179, 7.934, 14.178]]}, "structure_after_r2SCAN": {"cell_angstrom": [10.5, 10.5, 28.0], "elements": "O Si Si O Si Si O O O O O O O O Si Si O Si O O Si O Si O O O O O O O O O Si Si Si Si O Si O O O O O O O O O Si Si Si O O Si O Si Si Si O O Si O Si O O O O O O O O Si O O O O Hf O Hf Hf O O Hf O O Hf O O O O O O O O O Hf O O O O Hf Hf O Hf Hf Hf O O Hf O Hf O O Hf Hf Hf O Hf O Hf Hf O Hf O O O O O O O O O O O O Hf O O Hf O O Hf Hf O O Sc Li O O Li Li O Li Li Li O Sc O O", "tags": "00111101010010011110101010000111100000111001111110000100010111100000100121211221211121122222111212121221122221222221121211111112212111122221121211111111111111", "positions_angstrom": [[3.792, 8.636, 7.84], [7.759, 6.128, 6.107], [9.88, 1.287, 9.708], [6.041, 8.844, 16.76], [0.038, 8.765, 9.18], [1.13, 8.396, 12.094], [2.529, 9.743, 5.911], [3.908, 5.215, 9.973], [0.84, 8.974, 7.714], [9.633, 7.38, 9.142], [9.82, 1.981, 8.242], [0.315, 0.647, 6.222], [0.984, 8.539, 10.458], [5.934, 2.507, 5.816], [5.158, 8.145, 8.581], [6.772, 2.398, 17.69], [7.625, 3.916, 11.978], [3.176, 1.229, 9.224], [6.864, 4.844, 14.245], [5.305, 6.587, 8.199], [2.775, 2.43, 13.903], [7.894, 6.068, 7.718], [7.656, 7.844, 13.377], [7.062, 10.428, 5.771], [6.46, 3.063, 9.821], [6.581, 5.103, 5.659], [7.075, 1.338, 7.969], [5.059, 8.904, 5.533], [7.426, 7.683, 5.698], [5.085, 8.528, 10.127], [5.177, 9.686, 12.369], [6.104, 0.499, 10.414], [7.896, 3.484, 10.468], [0.003, 4.905, 6.246], [1.467, 10.311, 6.996], [2.9, 5.617, 6.04], [6.392, 8.9, 7.839], [5.436, 4.038, 6.124], [2.489, 2.888, 12.349], [7.772, 1.076, 17.703], [8.666, 2.04, 10.491], [0.161, 3.307, 6.092], [8.515, 2.015, 5.92], [8.22, 9.328, 13.007], [0.566, 9.668, 12.944], [0.665, 1.604, 10.648], [2.783, 2.667, 9.807], [7.936, 5.053, 13.089], [6.079, 1.613, 9.194], [7.073, 1.446, 6.35], [10.377, 5.223, 7.845], [4.625, 1.343, 8.548], [3.629, 8.592, 6.204], [8.674, 4.77, 9.799], [6.535, 8.962, 6.2], [9.963, 1.967, 6.622], [4.356, 5.309, 8.464], [4.122, 3.208, 14.418], [9.2, 5.596, 5.525], [1.635, 2.905, 10.959], [3.425, 0.123, 10.406], [4.849, 9.982, 10.846], [9.715, 10.169, 9.477], [1.372, 5.433, 5.572], [4.016, 4.548, 5.453], [2.956, 5.472, 7.665], [5.168, 4.098, 7.739], [2.117, 0.875, 8.069], [0.963, 4.32, 10.758], [3.246, 7.139, 5.632], [9.157, 5.873, 8.698], [1.542, 2.924, 14.824], [4.257, 7.256, 22.391], [0.598, 0.908, 18.178], [0.76, 10.07, 22.346], [6.123, 10.129, 18.277], [4.337, 5.909, 13.382], [0.759, 3.45, 20.856], [4.26, 8.702, 20.869], [2.7, 0.641, 16.657], [6.011, 4.865, 20.374], [4.306, 7.701, 16.92], [8.663, 7.527, 14.648], [7.487, 3.494, 18.732], [4.258, 3.449, 20.858], [0.906, 5.749, 18.374], [9.601, 6.424, 16.596], [6.011, 10.115, 20.384], [0.758, 4.816, 22.331], [7.757, 10.069, 22.345], [7.761, 4.817, 22.331], [2.509, 4.864, 20.375], [9.476, 4.967, 13.564], [0.334, 0.453, 15.384], [2.204, 10.043, 18.3], [7.756, 2.012, 22.387], [7.766, 6.18, 18.34], [7.756, 7.256, 22.39], [7.767, 8.927, 18.721], [6.008, 6.112, 21.961], [4.413, 7.929, 13.249], [4.257, 2.01, 22.389], [0.759, 8.704, 20.871], [0.834, 2.219, 16.559], [5.974, 5.126, 18.234], [2.51, 2.335, 20.574], [9.509, 7.589, 20.579], [7.759, 8.703, 20.87], [9.508, 10.116, 20.389], [2.776, 5.056, 18.152], [6.008, 7.589, 20.578], [2.508, 10.116, 20.387], [9.508, 6.11, 21.961], [9.507, 0.868, 21.97], [2.508, 6.111, 21.961], [2.718, 8.292, 12.329], [9.756, 9.501, 14.535], [0.759, 2.012, 22.386], [9.558, 5.098, 18.097], [6.008, 0.864, 21.968], [5.414, 1.482, 17.941], [2.217, 9.898, 15.104], [3.791, 8.532, 14.983], [4.269, 9.232, 18.649], [9.873, 3.467, 17.085], [6.177, 3.597, 16.704], [8.963, 9.266, 16.486], [9.508, 2.337, 20.575], [4.263, 10.068, 22.343], [0.584, 8.9, 18.765], [4.26, 4.815, 22.331], [0.414, 7.038, 12.655], [2.169, 3.275, 17.576], [6.001, 6.322, 16.452], [5.021, 4.892, 14.957], [9.509, 4.864, 20.374], [6.007, 2.336, 20.575], [7.757, 3.451, 20.856], [2.509, 7.59, 20.579], [4.379, 3.84, 18.76], [7.8, 7.596, 16.806], [2.508, 0.866, 21.969], [3.493, 5.712, 16.294], [0.759, 7.256, 22.39], [9.463, 10.223, 18.242], [0.018, 5.367, 11.905], [0.723, 8.26, 15.102], [4.375, 6.459, 18.562], [2.014, 5.123, 9.451], [3.847, 2.341, 17.355], [2.938, 0.816, 13.941], [6.982, 10.491, 12.215], [0.719, 7.579, 17.332], [3.894, 4.862, 11.766], [7.767, 6.563, 12.372], [10.406, 6.426, 14.577], [2.415, 8.528, 17.016], [6.239, 7.886, 14.06]]}, "run_times": ["melt and quench of 2 cells with the learned potential PET-MAD, 64 runs (158 atoms): 2,094 to 6,253 s each on 4 vCPUs (AMD EPYC, Intel Xeon).", "r²SCAN relaxation, 127 runs (158 atoms): 86 to 1,004 s each on 16 vCPUs (AMD EPYC, Intel Xeon).", "HSE06 single point, 4 runs (158 atoms): 359 to 595 s each on 16 vCPUs (AMD EPYC, Intel Xeon)."]}